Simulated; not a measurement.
{"formula": "BaPtSi", "space_group": "P2_13", "property": "phonon spectrum", "method": {"name": "harmonic phonons by finite displacements in r²SCAN", "program": "The DFT code for the forces and phonopy 4.13 for the interpolation, with our own scripts for the force constants and sums", "known_error": "In our tests on crystals that r²SCAN makes metals without moments, the entropy at 298 K was typically 2% from the measured one and at worst 13% too low (13 crystals), the highest optical frequency at Γ, without any longitudinal shift, typically 4% and at worst 14% (14), and the zone's boundary wasn't tested."}, "notes": ["The force constants are from frozen waves at 4 distinct wavevectors, on a superlattice that is at least 13 Å across.", "The electrons are smeared by 0.15 eV, which weakens any anomaly that comes from the Fermi surface.", "The sums over the modes are given whether or not the crystal survives to each temperature, and leave out anharmonicity, thermal expansion and the electrons' part.", "The k-points can move a metal's low modes far: in our tests a denser mesh raised one by half in one metal, and made a large imaginary one real in another.", "An instability that the Fermi surface causes between the calculated wavevectors could be missed, as could a weak one to a uniform strain.", "The Debye temperature is that of a Debye spectrum with the same mean frequency, and can lie far from the usual one, which rests on the sound waves.", "The dispersion's lines are in the reciprocal axes of the conventional cell, and run from Γ up to the wave that doubles the primitive cell. A point with * is interpolated, which is least sure for the lowest branches, and can make a real mode imaginary.", "The values leave out spin–orbit coupling."], "structure": {"cell": {"a": 6.677}, "sites": [["Ba", "4a", 0.3634, 0.3634, 0.3634], ["Pt", "4a", 0.0944, 0.0944, 0.0944], ["Si", "4a", 0.6528, 0.6528, 0.6528]], "relaxed_in": "r²SCAN", "starting_structure": "a calculated one from the Materials Project"}, "values": {"has_imaginary_modes": false, "highest_frequency_cm-1": 361, "optical_frequencies_at_gamma_cm-1": [66, 66, 79, 83, 83, 83, 87, 87, 93, 93, 93, 95, 98, 98, 98, 112, 112, 112, 122, 122, 122, 210, 230, 230, 230, 330, 330, 338, 338, 338, 354, 354, 354], "frequencies_at_zone_boundary_cm-1": {"X": [48, 48, 50, 50, 76, 76, 79, 79, 82, 82, 83, 83, 89, 89, 96, 96, 101, 101, 107, 107, 122, 122, 127, 127, 222, 222, 237, 237, 333, 333, 338, 338, 345, 345, 359, 359], "M": [53, 53, 57, 57, 65, 65, 74, 74, 84, 84, 87, 87, 88, 88, 98, 98, 106, 106, 112, 112, 114, 114, 124, 124, 223, 223, 241, 241, 332, 332, 337, 337, 346, 346, 361, 361], "R": [61, 61, 61, 61, 74, 74, 74, 74, 78, 78, 78, 78, 85, 85, 85, 85, 111, 111, 111, 111, 123, 123, 123, 123, 232, 232, 232, 232, 330, 330, 330, 330, 356, 356, 356, 356]}, "dispersion_cm-1": {"(ζ, 0, 0)": {"ζ = 0": [0, 0, 0, 66, 66, 79, 83, 83, 83, 87, 87, 93, 93, 93, 95, 98, 98, 98, 112, 112, 112, 122, 122, 122, 210, 230, 230, 230, 330, 330, 338, 338, 338, 354, 354, 354], "ζ = 1/4*": [26, 27, 45, 62, 66, 76, 79, 80, 82, 84, 86, 87, 93, 93, 95, 99, 100, 101, 104, 114, 116, 120, 124, 126, 215, 226, 233, 235, 330, 333, 336, 339, 340, 350, 357, 357], "ζ = 1/2": [48, 48, 50, 50, 76, 76, 79, 79, 82, 82, 83, 83, 89, 89, 96, 96, 101, 101, 107, 107, 122, 122, 127, 127, 222, 222, 237, 237, 333, 333, 338, 338, 345, 345, 359, 359]}, "(ζ, ζ, 0)": {"ζ = 0": [0, 0, 0, 66, 66, 79, 83, 83, 83, 87, 87, 93, 93, 93, 95, 98, 98, 98, 112, 112, 112, 122, 122, 122, 210, 230, 230, 230, 330, 330, 338, 338, 338, 354, 354, 354], "ζ = 1/4*": [32, 36, 60, 64, 65, 73, 76, 77, 80, 81, 84, 90, 91, 92, 94, 98, 99, 104, 106, 114, 117, 119, 124, 127, 218, 225, 236, 237, 331, 334, 335, 339, 342, 349, 358, 359], "ζ = 1/2": [53, 53, 57, 57, 65, 65, 74, 74, 84, 84, 87, 87, 88, 88, 98, 98, 106, 106, 112, 112, 114, 114, 124, 124, 223, 223, 241, 241, 332, 332, 337, 337, 346, 346, 361, 361]}, "(ζ, ζ, ζ)": {"ζ = 0": [0, 0, 0, 66, 66, 79, 83, 83, 83, 87, 87, 93, 93, 93, 95, 98, 98, 98, 112, 112, 112, 122, 122, 122, 210, 230, 230, 230, 330, 330, 338, 338, 338, 354, 354, 354], "ζ = 1/4*": [39, 41, 60, 64, 71, 73, 74, 76, 79, 81, 83, 90, 90, 91, 93, 95, 99, 106, 109, 115, 117, 118, 124, 126, 220, 225, 238, 238, 332, 333, 334, 336, 346, 349, 358, 359], "ζ = 1/2": [61, 61, 61, 61, 74, 74, 74, 74, 78, 78, 78, 78, 85, 85, 85, 85, 111, 111, 111, 111, 123, 123, 123, 123, 232, 232, 232, 232, 330, 330, 330, 330, 356, 356, 356, 356]}}, "density_of_states": {"bin_width_cm-1": 20, "percent_of_modes": [0, 2, 8, 14, 23, 14, 6, 0, 0, 0, 1, 10, 0, 0, 0, 0, 11, 10, 1]}, "mean_frequency_cm-1": 161, "mean_frequency_by_element_cm-1": {"Ba": 88, "Pt": 101, "Si": 293}, "debye_temperature_of_the_mean_frequency_K": 308, "widest_gap_cm-1": 89, "branch_groups": [{"branches": 24, "range_cm-1": [0, 127], "kinetic_energy_percent": {"Ba": 49, "Pt": 48}}, {"branches": 4, "range_cm-1": [210, 241], "kinetic_energy_percent": {"Si": 95}}, {"branches": 8, "range_cm-1": [330, 361], "kinetic_energy_percent": {"Si": 94}}], "zero_point_energy_meV_per_atom": 29.9, "vibrational_free_energy_meV_per_atom": {"50 K": 29, "100 K": 23, "200 K": 0, "298 K": -34, "600 K": -181, "1000 K": -435}, "vibrational_entropy_J_per_K_mol_atoms": {"50 K": 5.9, "100 K": 15.3, "200 K": 28.7, "298 K": 37.7, "600 K": 54.5, "1000 K": 67.1}, "isochoric_heat_capacity_J_per_K_mol_atoms": {"50 K": 10.2, "100 K": 16.7, "200 K": 21.7, "298 K": 23.3, "600 K": 24.5, "1000 K": 24.8}, "isochoric_specific_heat_at_298_K_J_per_g_K": 0.194, "mean_on_site_force_constant_N_per_m": {"Ba": 67, "Pt": 152, "Si": 151}, "rms_displacement_along_one_axis_at_298_K_Å": {"Ba": 0.096, "Pt": 0.084, "Si": 0.088}, "rms_displacement_along_one_axis_at_0_K_Å": {"Ba": 0.039, "Pt": 0.032, "Si": 0.05}}, "ground_state": {"method": "r²SCAN", "program": "dft", "energy_above_hull_meV_per_atom": 0, "magnetic_order": "none"}, "notes_on_the_results": {"notes": ["The zone's boundary is listed only where a wave doubles the cell. The softest mode there has 59% of its kinetic energy on Pt and 34% on Ba, and moves the atoms mostly across the wavevector. Pt moves furthest."]}, "run_times": {"this_property": ["r²SCAN single point (12 atoms, 256 k-points): 22 s on 4 vCPUs (AMD EPYC).", "r²SCAN single point, 27 runs: from 20 s (12 atoms, 256 k-points) to 71 s (24 atoms, 128 k-points) on 16 vCPUs (AMD EPYC), summing to 20 min.", "phonopy, phonon spectrum and thermal properties from given force constants (12 atoms): 2 s on 4 vCPUs (AMD EPYC).", "phonopy, phonon density of states from given force constants (12 atoms): 2 s on 4 vCPUs (AMD EPYC).", "phonopy, phonon dispersion from given force constants (12 atoms): 2 s on 4 vCPUs (AMD EPYC).", "Together these used 5.5 vCPU-hours."]}}